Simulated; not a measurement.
{"formula": "FeNb3(PO4)6", "space_group": "R3", "property": "surface energy and band edges", "of": {"face": "(0 1 -1 2)", "terminations": ["2 O, with O at 1.13 Å beneath it as cut", "O, with O at 0.12 Å and P2O4 at 1.33 Å beneath it as cut"]}, "method": {"name": "r²SCAN+U (U = 2.5 eV on Fe) on a slab", "program": "dft"}, "notes": ["The cut parts a slightly buckled plane of atoms, and a face that ends in the whole plane can have very different values.", "The cut breaks 3.9 Nb–O (1.94 to 1.95 Å) and 1.3 Fe–O (1.98 Å) bonds per nm², for the two new faces together.", "The slab's two sides differ, so its energy and stress are their means, and any pair of numbers is in the order of the terminations.", "With a U, the d or f electrons at a face may have several states, and no other was sought.", "The slab is bare and stoichiometric. A learned potential (PET-OMat) chose its cut.", "The remaining notes are on the crystal's structure and ground state.", "In our tests on oxides, the gap in r²SCAN with a U missed measured ones by 0.5 eV on average, and was about as often too wide as too narrow.", "r²SCAN+U can choose the wrong magnetic order, or give one to a crystal that really has none."], "caution": "Some of these results are doubtful; see the notes after them.", "values": {"mean_surface_energy_J_per_m2": null, "ionisation_energy_eV": null, "electron_affinity_eV": null}, "structure": {"cell": {"a": 8.647, "c": 22.244}, "sites": [["Fe", "3a", 0, 0, 0.0007], ["Nb", "3a", 0, 0, 0.2182], ["Nb", "3a", 0, 0, 0.5], ["Nb", "3a", 0, 0, 0.7164], ["P", "9b", 0.003, 0.2796, 0.1066], ["P", "9b", 0.0045, 0.7178, 0.6092], ["O", "9b", 0.0122, 0.8233, 0.5524], ["O", "9b", 0.0465, 0.2087, 0.7639], ["O", "9b", 0.0523, 0.2092, 0.0532], ["O", "9b", 0.0179, 0.824, 0.2671], ["O", "9b", 0.1519, 0.474, 0.1183], ["O", "9b", 0.1615, 0.4722, 0.8311], ["O", "9b", 0.1743, 0.7093, 0.3298], ["O", "9b", 0.1753, 0.7171, 0.6167]], "relaxed_in": "r²SCAN+U (U = 2.5 eV on Fe)", "starting_structure": "a calculated one from the Materials Project", "slab": {"atoms": 102, "thickness_A": 18.6, "surface_cell": {"a": 8.65, "b": 8.94, "gamma": 90.0}}}, "ground_state": {"method": "r²SCAN+U", "program": "dft", "energy_above_hull_meV_per_atom": 0, "magnetic_order": "ferromagnetic", "kind_of_order_is_decided_in_this_method": false}, "notes_on_the_results": {"notes": ["As cut, the slab has an electric field inside, from a polar cut or from charge that passes between its sides, and it wasn't relaxed. Another termination of this face needn't have one. Such a field tilts a slab's levels, and makes its energy depend on its thickness. So its figures are unreliable, and none is given as a value.", "The remaining notes are on the crystal's structure and ground state.", "The magnetic order is undecided, since the lowest states are too close to rank with confidence. The spins lie 8.6 Å or more apart and hardly couple, so they would be paramagnetic at all but the lowest temperatures."], "on_the_method": {"known_error": "None applies, since it gives no value."}}, "run_times": {"this_property": ["The learned potential PET-OMat, first guess at the structure, which DFT may not use (34 atoms): 17 s on 4 vCPUs (AMD EPYC).", "The learned potential PET-OMat, screening and relaxations of candidate slabs, 7 runs: from 7 s (at most 96 atoms) to 11 min (at most 200 atoms, 11 faces) on 16 vCPUs, summing to 29 min.", "r²SCAN+U single point, 28 runs (spin-polarised): from 31 s (34 atoms, 36 k-points) to 48 min (102 atoms, 49 k-points, cell with vacuum) on 16 vCPUs, summing to 4.8 h.", "r²SCAN+U single point, 4 runs (170 atoms, 35 k-points, spin-polarised, cell with vacuum): 27 to 47 min each on 32 vCPUs (Intel Xeon), summing to 2.4 h.", "r²SCAN+U relaxation in a fixed cell, 9 runs (spin-polarised, cell with vacuum): from 3.6 min (68 atoms, 4 k-points, 12 steps) to 25 min (102 atoms, 25 k-points, 9 steps) on 16 vCPUs, summing to 1.8 h.", "r²SCAN+U relaxation in a fixed cell (170 atoms, 15 k-points, spin-polarised, cell with vacuum, 6 steps): 26 min on 32 vCPUs (Intel Xeon).", "r²SCAN+U single point with band energies, 3 runs (spin-polarised, cell with vacuum): from 8.7 min to 26 min (both of those: 170 atoms, 12 k-points, bands at 17 k-points) on 16 vCPUs, summing to 58 min.", "r²SCAN+U single point with band energies (34 atoms, 16 k-points, bands at 1 k-point, spin-polarised): 32 s on 4 vCPUs (Intel Xeon).", "r²SCAN+U single point with band energies (170 atoms, 35 k-points, bands at 17 k-points, spin-polarised, cell with vacuum): 34 min on 32 vCPUs (Intel Xeon).", "HSE06 single point with band energies (34 atoms, 16 k-points, bands at 4 k-points, spin-polarised): 4.4 min on 16 vCPUs (Intel Xeon).", "HSE06 single point, 4 runs (spin-polarised, cell with vacuum): from 6.7 min (102 atoms, 4 k-points) to 19 min (68 atoms, 9 k-points) on 16 vCPUs, summing to 55 min.", "Together these used 253 vCPU-hours.", "These runs were for 5 cuts of its faces together."]}}